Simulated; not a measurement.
{"formula": "CrP2O7", "space_group": "P2_1/c", "property": "refractive index and optical absorption", "method": {"name": "r²SCAN+U by independent particles, moved to HSE06's gap, without excitons, local fields, phonons or spin–orbit coupling", "program": "dft", "known_error": "We have no test on magnets, and in our tests on 54 other crystals with direct gaps over 1.2 eV, it missed the refractive index measured below the gap by 3% on average."}, "notes": ["The onsets share the error of HSE06's gap. In our tests on 44 magnetic insulators of 3d metals, HSE06 missed the measured gap, mostly an edge of absorption, by 0.7 eV on average, and was usually too wide.", "The remaining notes are on the crystal's structure and ground state.", "r²SCAN+U can choose the wrong magnetic order, or give one to a crystal that really has none."], "caution": "Some of these results are doubtful; see the notes after them.", "structure": {"cell": {"a": 7.091, "b": 7.97, "c": 9.205, "beta": 110.29}, "sites": [["Cr", "4e", 0.2242, 0.0078, 0.2529], ["P", "4e", 0.1756, 0.7005, 0.4484], ["P", "4e", 0.4234, 0.2375, 0.5564], ["O", "4e", 0.0389, 0.5791, 0.3295], ["O", "4e", 0.1402, 0.6182, 0.8991], ["O", "4e", 0.1687, 0.676, 0.6103], ["O", "4e", 0.2908, 0.1464, 0.1054], ["O", "4e", 0.3091, 0.1845, 0.3894], ["O", "4e", 0.3936, 0.6498, 0.4504], ["O", "4e", 0.4907, 0.5884, 0.8382]], "relaxed_in": "r²SCAN+U (U = 1 eV on Cr)", "starting_structure": "a calculated one from the Materials Project"}, "values": {"refractive_index_at_long_wavelengths": 1.99, "electronic_permittivity": 3.97, "refractive_index_at_589_nm": 2.43, "refractive_index_at_589_nm_by_polarisation": {"at 30° from a": 2.08, "along b": 2.37, "at 50° from c": 2.79}, "birefringence_at_long_wavelengths": 0.296, "birefringence_at_589_nm": 0.709, "abbe_number": null, "onset_of_direct_absorption_at_1_per_μm_eV": 2.23, "onset_above_band_gap_eV": 0.07, "onset_of_direct_absorption_at_10_per_μm_eV": 2.28, "direct_absorption_at_589_nm_per_μm": 0, "efficiency_of_an_ideal_solar_cell_0.5_μm_thick_by_direct_absorption_percent": 17.8}, "ground_state": {"method": "r²SCAN+U", "program": "dft", "energy_above_hull_meV_per_atom": 23, "magnetic_order": "ferromagnetic"}, "notes_on_the_results": {"notes": ["Every transition is moved up by 1.48 eV, which makes the least direct gap 2.16 eV, as in HSE06. That is also its band gap, to within 0.02 eV.", "The transition across r²SCAN+U's least direct gap, at Γ, is forbidden or nearly so: its Kane energy 2|p|²/m is under 0.01 eV. No transition at that point up to 3.0 eV higher has a mean Kane energy of 1 eV.", "The polarisations' onsets lie close together: their spread, from where one reaches 1 per μm to where all do, is 0.03 eV.", "Up to 9 eV, the mean ε₂, smoothed by 0.1 eV, has peaks of 4.4 at 2.5 eV, 1.9 at 5.1 eV and 2.7 at 6.4 eV.", "The mean index doesn't rise from 656 nm to 486, where it is 2.24 and 2.23, so it has no Abbe number.", "Sunlight (AM1.5G) offers 11.5 mA/cm² above the band gap of 2.15 eV, of which a film 500 nm thick on a mirror, with no reflection at its front, absorbs 10.4. With only the radiative loss of a perfect absorber with that gap, a film's efficiency would be 17.8%. That is as uncertain as the absorption near the edge.", "The shift exceeds the gap that it corrects, so the strength of the absorption near the edge is uncertain. Where that absorption is strong, the index is uncertain too, even at long wavelengths. In a magnet one shift for all transitions is crude, and those within an ion's own shell, which colour many such crystals, are missing.", "The remaining notes are on the crystal's structure and ground state.", "In our tests on oxides of tetravalent or pentavalent Cr, so narrow a gap in r²SCAN with a U was typically a quarter of HSE06's. So it may be several times too narrow, though the only one that we could set against measurement was too wide."]}, "run_times": {"this_property": ["HSE06 single point with band energies (40 atoms, 20 k-points, bands at 8 k-points, spin-polarised): 2.6 min on 16 vCPUs (AMD EPYC).", "r²SCAN+U single point with independent-particle optics (40 atoms, 128 k-points, 266 bands, k·p interpolation between the k-points, spin-polarised): 8.2 min on 16 vCPUs (Intel Xeon).", "r²SCAN+U single point with independent-particle optics (40 atoms, 128 k-points, 1 k-point for the optics, 70 empty bands, spin-polarised): 3.7 min on 16 vCPUs (Intel Xeon).", "Together these used 3.9 vCPU-hours."]}}